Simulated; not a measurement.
{"formula": "BaRh2(P2O7)2", "space_group": "P-1", "property": "large polarons", "method": {"name": "r²SCAN, by Fröhlich's model and Feynman's solution of it, from the band masses, the Born charges and the vibrations at Γ", "program": "dft", "known_error": "In our tests on six simple semiconductors and halides, the electrons' coupling lay within 20% of the value that follows from measurements in five (listed by Devreese, arXiv:cond-mat/0004497) and was half of it in CuCl (whose measured phonon we took from memory), and holes, edges of d or f bands and compounds of Pb, Bi or Po weren't tested."}, "notes": ["Masses are in electron masses, at the polar phonons' energy from each band edge, and α is the Fröhlich coupling. The model leaves out short-range forces, which can trap a carrier whatever its α.", "Here k is in the reciprocal vectors of the cell that is given.", "The remaining notes are on the crystal's structure and ground state.", "In our tests on compounds of Rh, Ir, Pd, Pt or Au with oxygen or a halogen, the gap in r²SCAN was typically 30 to 50% narrower than HSE06's, which may itself be too wide."], "values": {"electron_frohlich_coupling": 4.57, "electron_polaron_binding_meV": 271, "electron_polaron_mass_m_e": null, "hole_frohlich_coupling": 6.04, "hole_polaron_binding_meV": null, "hole_polaron_mass_m_e": null, "mean_longitudinal_polar_phonon_meV": 56}, "structure": {"cell": {"a": 6.181, "b": 6.226, "c": 7.775, "alpha": 97.14, "beta": 101.07, "gamma": 105.72}, "sites": [["Ba", "1a", 0, 0, 0], ["Rh", "2i", 0.3714, 0.6926, 0.2244], ["P", "2i", 0.18, 0.4563, 0.8012], ["P", "2i", 0.4788, 0.2486, 0.3346], ["O", "2i", 0.0658, 0.6966, 0.28], ["O", "2i", 0.2029, 0.6387, 0.9602], ["O", "2i", 0.264, 0.5918, 0.6518], ["O", "2i", 0.3076, 0.3603, 0.2383], ["O", "2i", 0.3262, 0.2988, 0.8442], ["O", "2i", 0.4329, 0.026, 0.2063], ["O", "2i", 0.454, 0.224, 0.5195]], "relaxed_in": "r²SCAN", "starting_structure": "a guess, made by putting other elements into another crystal's structure, and relaxing or resizing it with learned potentials"}, "ground_state": {"method": "r²SCAN", "program": "dft", "energy_above_hull_meV_per_atom": 0, "magnetic_order": "none"}, "notes_on_the_results": {"notes": ["ε∞ is 3.49 and ε₀ is 6.67, and 1/ε∞ − 1/ε₀, as a mean over directions, is 0.136. The longitudinal polar modes that screen most lie between 13 and 152 meV. One mean stands for them only roughly.", "Electrons, at the zone-boundary point k = (0.5, 0, −0.5): the conductivity mass is 2.6, and α uses ⟨√m⟩² = 3.5. Summed over the polar modes, α is 4.57, and with a mean phonon of 56 meV the length √(ħ/2mω) is 4.4 Å. The polaron is bound by 271 meV, and its mass is 16. With the band's anisotropy, the coupling adds to the polaron's mass, to first order, as α = 6.90 would in a round band. By direction and band, the masses run from about 0.91 to 27 or more, so one mass stands for them only roughly. The polaron's mass counts as no value, since at so strong a coupling it rises steeply with any error in α, and the carrier may trap itself. Many carriers would lie further from the edge than the band was followed, so the conductivity mass and the polaron's mass are rough.", "Holes, at the zone-boundary point k = (0.5, 0, 0): the conductivity mass is 4.9, and α uses ⟨√m⟩² = 6.3. Summed over the polar modes, α is 6.04, and with a mean phonon of 56 meV the length √(ħ/2mω) is 3.3 Å. The polaron is bound by 376 meV, and its mass is 69. With the band's anisotropy, the coupling adds to the polaron's mass, to first order, as α = 8.36 would in a round band. By direction and band, the masses run from about 2.2 to 59 or more, so one mass stands for them only roughly. The polaron's binding and mass count as no value, since so strongly coupled a carrier may well trap itself and hop, which a large polaron's model doesn't describe. Many carriers would lie further from the edge than the band was followed, so the conductivity mass and the polaron's mass are rough.", "Each band within 0.12 eV of an edge is calculated out to 0.4 Å⁻¹ from it, and interpolated smoothly between the calculated directions. The conductivity mass is from the carriers' mean squared speed in those bands, by Boltzmann's weights. Their kT is set to two fifths of the phonons' energy, so that a parabolic band's current would be carried at that energy.", "For the coupling and the range of masses, a band is taken as a parabola in each direction, which understates α and the polaron's mass where it flattens further out. Where it doesn't reach the phonons' energy, the parabola is fitted where it comes nearest to that, and is rough. In the coupling, a split-off band counts by its Boltzmann factor at 300 K, or is left out if it's over 0.04 eV away and flat in some direction. A polaron's mass is the conductivity mass times the factor that Feynman's whole solution gives for the ellipsoid that best fits its band."]}, "run_times": {"this_property": ["r²SCAN DFPT Γ-point phonons, permittivity and Born charges with their ground state (21 atoms, 60 k-points, further k-points of its own for the field's response): 84 s on 16 vCPUs (AMD EPYC).", "r²SCAN single point with band energies, 2 runs (21 atoms, 45 k-points, bands at 189 k-points): 17 to 18 s each on 16 vCPUs (AMD EPYC).", "Together these used 32 vCPU-minutes."]}}